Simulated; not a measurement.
{"film": "hydrogenated amorphous silicon carbide (SiC:H) with 42% H", "guest": "Ba", "method": "Plane-wave PAW DFT in our DFT code, at Γ, in fixed periodic cells with one added atom of the guest. Many starts were proposed by a learned potential, and r²SCAN found every structure here, with a cutoff of 330 eV, coarse grids and a held total spin. Energies are single points at those structures, with a free spin and the program's search for lower electronic states, in r²SCAN, r²SCAN+rVV10 and PBEsol at 570 eV, and in HSE06 and DD-PBE0 at 510 eV. (The cutoffs are smooth, and the program's warnings quote their upper ends, 10% higher.) Another method may prefer another site, spin or path than r²SCAN's. DD-PBE0 is PBE0 with 1/ε∞ of exact exchange, here 0.24. A full shell with a wide gap was tested for a magnetic state only in r²SCAN. There is no spin–orbit coupling, and no thermal or zero-point term. A cell's highest filled and lowest empty Kohn–Sham levels are given where they lie at the guest, shifted for its images, which can put them outside the gap.", "cells": "The film is modelled by 5 periodic cells, with no surface, which were chosen from 12 for a low energy and a wide gap. Each was built from chosen groups, with no dangling bond, by Wooten, Winer and Weaire's bond switching on our own rough springs, at a chosen 1.95 g/cm³, so its chemistry is assumed, and a deposited film has more defects. The learned potential PET-MAD-S 1.6 then relaxed each, with or without a brief anneal, and kept whichever of 70 or more local disturbances lowered it, and r²SCAN+rVV10 relaxed it to zero stress. This record uses 3 of them.", "check_against_measurements": "We found no measured energy of solution or charge level to check these against. Ten ions' bonds in silica, two silicate glasses and As₂Se₃ were a mean of 3.7% from those in X-ray absorption, and mostly too long, which missed our mark of 3%. The measured ions have compensating charges nearby, which these lack, and six are in a glass of another composition.", "known_errors": "Cells scatter by a median 0.14 eV, and in 10 trials another seed's first search moved the stablest energy by a mean of 0.15 eV (each about 6% of a typical one), and at worst by 0.65 eV. In cells four times as large, 9 energies at charge +1 moved by a mean of 0.02 eV (about 1%), 16 at +2 by 0.10 eV (2%), and 10 at higher charges by 0.25 eV (5%), and at worst by 0.53 eV. About a tenth of charged sites have a potential that is centred away from the guest, and can be further off. VASP's r²SCAN, at the same structures, differed from 21 energies of solution by a mean of 0.04 eV (1.5%). A search twice as hard found a site over 0.1 eV lower for 16 of 81 charges, and ended that much higher for 3. Real films have rarer and deeper sites, and other defects, than a few small cells do, and their density may differ.", "film_alone": {"atoms_in_a_cell": {"Si": 40, "C": 44, "H": 60}, "density_g_per_cm3": 1.98, "r²SCAN_permittivity_at_Γ_as_a_median_of_three_cells": {"static": 5.76, "optical": 4.25}, "gap_at_Γ_eV": {"r²SCAN": 3.09, "r²SCAN+rVV10": 3.06, "PBEsol": 2.67, "HSE06": 3.7, "DD-PBE0": 4.37}}, "definitions": "An energy of solution is that of moving one atom from its own crystal (bcc Ba, relaxed in each semilocal method on a dense mesh), or from the vacuum, to the lowest site found in a cell. Any electrons go to or from the middle of that method's gap. A real contact sets another Fermi level, and each eV higher adds the charge × 1 eV, so a negative energy needn't mean that the metal dissolves. A charge is the whole cell's, and needn't be the guest's oxidation state. Its images are corrected by Kumagai and Oba's scheme. Charges from 0 to +2 were tried. A learned potential relaxed over 100 starts in a cell, in its voids and its bonds, and at each charge r²SCAN relaxed the lowest few and some others. The guest replaces no atom, so a slow reaction with the film could end lower. A charge has values only if r²SCAN leaves no loose electron, hole or spin in the film in at least half of the cells, though the film's own bonds may take up or give a pair of electrons. A level under 0 or over the gap lies in a band. Two of the film's atoms count as bonded up to 0.33 Å over their covalent radii's sum, unless both are Si, Ge, B or P and they share two or more N, O or C neighbours. A bond is listed as broken or made only if their distance also changes by over 0.5 Å, and a metal's contacts with metals, Si or Ge aren't listed.", "stablest_charge_at_mid-gap": {"r²SCAN": "0", "r²SCAN+rVV10": "0", "PBEsol": "0", "HSE06": "0", "DD-PBE0": "0"}, "its_mean_energy_of_solution_eV": {"from_its_crystal": {"r²SCAN": -0.56, "r²SCAN+rVV10": -0.83, "PBEsol": -0.35}, "from_the_free_atom": {"r²SCAN": -2.58, "r²SCAN+rVV10": -3.03, "PBEsol": -2.47, "HSE06": -1.91, "DD-PBE0": -1.92}}, "references'_moments_μB": {"an_atom_of_its_crystal": {"r²SCAN": 0.0, "r²SCAN+rVV10": 0.1, "PBEsol": 0.0}}, "mean_charge_levels_over_the_valence_edge_eV": {"r²SCAN": {"+2/0": 1.06}, "r²SCAN+rVV10": {"+2/0": 1.06}, "PBEsol": {"+2/0": 0.99}, "HSE06": {"+2/0": 1.52}, "DD-PBE0": {"+2/0": 1.85}}, "methods_agree_on": {"the_stablest_charge": true, "the_sign_from_its_crystal": true, "the_sign_from_the_free_atom": true}, "by_charge": {"0": {"mean_from_its_crystal_eV": {"r²SCAN": -0.56, "r²SCAN+rVV10": -0.83, "PBEsol": -0.35}, "mean_from_the_free_atom_eV": {"r²SCAN": -2.58, "r²SCAN+rVV10": -3.03, "PBEsol": -2.47, "HSE06": -1.91, "DD-PBE0": -1.92}, "r²SCAN_lowest_sites": {"cell 1": {"from_its_crystal_eV": -0.28, "film's_bonds_changed": {"broken": {"C–H": 1}, "made": {"Si–H": 1}}, "neighbours_Å": "H 2.32, H 2.55, H 2.65, H 2.75, H 2.85, H 2.90, C 2.90, H 2.94, H 2.97, H 3.05, H 3.05", "cell's_moment_μB": 0, "atoms_within_3.6_Å_of_the_guest_xyz": "H -1.62 0.50 -1.59; H 0.94 1.64 -1.70; H -2.62 0.24 0.30; H 0.74 -0.48 -2.60; H 0.08 -2.81 0.47; H 0.86 2.23 1.65; C 1.13 -1.20 2.39; H 2.62 1.29 0.29; H -1.14 1.52 2.28; H 2.85 0.18 -1.06; H -1.83 -0.10 2.44; H -1.86 -1.85 -1.91; C -1.26 0.67 2.96; Si -3.19 0.16 -1.13; Si 2.86 -0.74 1.82; Si 0.46 -2.86 1.96; C 3.15 1.01 1.22"}, "cell 2": {"from_its_crystal_eV": -0.7, "film's_bonds_changed": {"broken": {"Si–C": 3}, "made": {"Si–C": 1}}, "neighbours_Å": "C 2.60, H 2.62, H 2.63, H 2.73, H 2.83, H 2.87, C 2.92, H 2.95", "cell's_moment_μB": 0, "atoms_within_3.6_Å_of_the_guest_xyz": "C -0.66 2.27 1.09; H -1.46 2.14 0.37; H 0.02 -2.19 1.45; H -1.87 -1.96 -0.38; H 2.25 1.69 -0.33; H -1.56 0.60 -2.34; C -2.90 0.38 0.10; H 1.20 -0.96 -2.53; H 2.00 -1.97 -1.31; H 2.26 -0.87 1.93; H -0.97 2.34 -1.89; Si -2.90 -1.01 -0.99; H -0.65 -0.11 3.17; H -1.16 -1.04 -2.88; C -1.99 -0.37 -2.61; C 0.80 -2.95 1.49; C 2.09 -1.55 -2.32; H 1.48 0.89 -3.10"}, "cell 3": {"from_its_crystal_eV": -0.72, "film's_bonds_changed": {"broken": {"Si–C": 2, "Si–H": 1}, "made": {"Si–H": 1}}, "neighbours_Å": "H 2.59, C 2.68, H 2.80, H 2.92, H 2.93, H 2.93, H 2.97, Si 3.48", "cell's_moment_μB": 0, "atoms_within_3.6_Å_of_the_guest_xyz": "H -2.36 0.58 -0.89; C -0.49 2.59 -0.45; H 0.00 -2.28 -1.62; H -0.09 2.75 0.56; H 0.77 -2.82 -0.03; H 0.67 0.12 2.85; H -0.02 -0.91 -2.79; C -2.82 -0.42 -0.76; H 0.98 1.49 -2.37; C -0.52 -1.83 -2.47; H -2.04 1.51 1.90; H 2.74 1.58 -0.55; Si 0.90 2.82 -1.62; H 2.03 2.77 0.51; Si -1.66 -1.01 2.89; C -0.22 0.06 3.48; H -0.08 -2.75 2.25; Si -3.29 -0.89 1.05"}}}, "+2": {"mean_from_its_crystal_eV": {"r²SCAN": 0.4, "r²SCAN+rVV10": 0.1, "PBEsol": 0.34}, "mean_from_the_free_atom_eV": {"r²SCAN": -1.61, "r²SCAN+rVV10": -2.1, "PBEsol": -1.78, "HSE06": -1.25, "DD-PBE0": -1.26}, "r²SCAN_lowest_sites": {"cell 1": {"from_its_crystal_eV": 0.32, "charge_correction_in_that_eV": 1.32, "film's_bonds_changed": "none", "neighbours_Å": "H 2.43, H 2.66, H 2.70, H 2.71, C 2.91, H 2.97, C 3.08", "cell's_moment_μB": 0, "lowest_empty_level": {"over_the_film's_valence_edge_eV": 1.69, "share_on_the_guest": 0.27}, "atoms_within_3.6_Å_of_the_guest_xyz": "H 0.94 1.24 -1.87; H 0.11 -1.89 -1.86; H -1.57 1.49 -1.62; H 0.70 -2.27 1.31; C -2.03 -0.04 2.09; H -0.93 2.80 -0.29; C -0.34 -2.53 1.57; H 0.66 2.96 0.45; C -2.54 -1.63 -0.62; H 1.49 -0.92 -2.61; H 0.60 1.99 2.53; C -1.82 0.97 -2.55; Si -1.25 -3.03 -0.08; Si -0.85 -1.24 2.94; C 0.05 3.28 -0.41; C -0.19 -2.91 -1.59; H 3.03 -0.07 -1.45; Si -3.25 -0.74 0.87; H 3.14 -1.21 0.92; H 2.37 1.71 1.93; Si 0.89 2.72 -2.09"}, "cell 2": {"from_its_crystal_eV": 0.5, "charge_correction_in_that_eV": 1.38, "film's_bonds_changed": "none", "neighbours_Å": "H 2.52, H 2.55, H 2.61, H 2.61, H 2.66, H 2.67, H 2.83, H 2.90, H 3.00", "cell's_moment_μB": 0, "atoms_within_3.6_Å_of_the_guest_xyz": "H -0.01 1.88 1.68; H -2.22 -1.26 -0.04; H -0.35 -1.82 1.84; H 0.81 -0.74 -2.37; H 1.63 -1.78 -1.13; H 1.79 1.97 -0.10; H -1.07 2.36 -1.14; H 1.86 -0.50 2.16; H -1.70 0.93 -2.30; C 1.71 -1.30 -2.12; C -0.81 2.62 1.52; C 0.44 -2.58 1.77; H -1.55 -0.80 -2.69; Si -1.94 2.62 0.06; Si -3.19 -0.38 -0.82; C -2.26 0.00 -2.43; H -0.48 -3.23 -0.66; H 1.08 1.20 -2.92; C -3.21 1.23 0.13; H -0.88 0.35 3.45"}, "cell 3": {"from_its_crystal_eV": 0.38, "charge_correction_in_that_eV": 1.38, "film's_bonds_changed": "none", "neighbours_Å": "H 2.50, H 2.69, H 2.81, H 2.83, H 2.83, H 2.93, H 2.94, Si 3.29", "cell's_moment_μB": 0, "atoms_within_3.6_Å_of_the_guest_xyz": "H 0.48 1.85 -1.62; H -2.41 0.52 -1.07; H 0.85 -2.68 0.00; H 0.26 -2.22 -1.74; H 0.97 -0.21 2.65; C -2.74 -0.51 -0.86; H -1.90 1.45 1.70; H 0.15 -0.80 -2.83; H -1.74 1.99 -1.45; H -0.16 2.91 1.07; C -0.31 -1.75 -2.55; C 0.07 0.01 3.24; Si -1.46 -1.01 2.77; Si -3.13 -0.94 0.95; H 0.15 -2.68 2.10; H 2.81 1.77 -0.91; H -0.09 1.09 3.26; H 2.31 2.49 0.59; Si 0.89 3.25 -1.15; Si -2.19 -1.61 -2.33; C -0.44 3.56 0.23"}}}}, "charges_with_no_value": {"+1": "In r²SCAN much of the spin lies in the film, away from the guest, in most or all of the cells."}, "doubts": ["Some of these results are doubtful; see the notes after them."], "notes_on_the_results": {"doubts": ["No lower charge than the stablest was tried."]}, "run_times": ["the guest's starting places, by geometry alone, 3 runs: 14 to 20 s each on 4 vCPUs (AMD EPYC 9755).", "relaxations with a learned potential, and not DFT, 18 runs (145 atoms): 7 to 31 s each on one shared H100.", "relaxations at each charge, in r²SCAN at the searches' cutoff, in our DFT code, 3 runs (145 atoms): 46 to 56 s each on one H100.", "single points in r²SCAN, then r²SCAN+rVV10, then PBEsol, with the search for lower states, in our DFT code, 9 runs (144 to 145 atoms): 31 to 144 s each on 8 vCPUs (AMD EPYC, AMD EPYC 9755).", "single points in HSE06, then DD-PBE0, with the search for lower states, in our DFT code, 3 runs (144 atoms): 13 to 19 s each on one H200.", "relaxations at each charge, in r²SCAN at the searches' cutoff, in our DFT code, 2 runs (145 atoms): 25 to 95 s each on 4 vCPUs (AMD EPYC 9755).", "single points in HSE06, then DD-PBE0, with the search for lower states, in our DFT code, 6 runs (145 atoms): 13 to 19 s each on one H100.", "relaxations of the film with the guest taken out, in r²SCAN at the searches' cutoff, in our DFT code, 3 runs (144 atoms): 177 to 241 s each on 4 vCPUs (AMD EPYC 9755).", "single points in r²SCAN, with the search for lower states, in our DFT code, 3 runs (144 atoms): 44 to 110 s each on 8 vCPUs (AMD EPYC 9755).", "the free atom in r²SCAN, in our DFT code (1 atoms): 441 s on 8 vCPUs (AMD EPYC).", "the free atom in r²SCAN+rVV10, in our DFT code (1 atoms): 303 s on 8 vCPUs (AMD EPYC).", "the free atom in PBEsol, in our DFT code (1 atoms): 15 s on 8 vCPUs (AMD EPYC).", "the free atom in HSE06, in our DFT code (1 atoms): 33 s on 8 vCPUs (AMD EPYC).", "the free atom in DD-PBE0, in our DFT code (1 atoms): 48 s on 8 vCPUs (AMD EPYC).", "the guest's own crystal, relaxed in r²SCAN, in our DFT code (1 atoms): 53 s on 8 vCPUs (AMD EPYC).", "the guest's own crystal, relaxed in r²SCAN+rVV10, in our DFT code (1 atoms): 241 s on 8 vCPUs (AMD EPYC).", "the guest's own crystal, relaxed in PBEsol, in our DFT code (1 atoms): 17 s on 8 vCPUs (AMD EPYC)."]}